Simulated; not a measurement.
{"formula": "RbLiMn2Br6", "space_group": "C2/c", "property": "orbital make-up of the electronic states", "method": {"name": "r²SCAN+U+rVV10 (U = 1.7 eV on Mn), with Löwdin's projections of the states", "program": "our DFT code", "known_error": "In our tests on eleven compounds of Cr to Ni, VASP's U, which acts on other orbitals than our DFT code's, gave the d states 1 to 9 points more of the valence edge, in one made the lowest empty state another band's, and moved the d states' centre up by up to 0.4 eV and the anion's p down by up to 0.6 in the five where those were compared, while another choice of orbitals often changes a share by 10 to 60% of itself."}, "notes": ["Our DFT code projects the states on free atoms' orbitals, made orthogonal by Löwdin's method, and our own script averages over energy, so counts and shares are approximate.", "A shell's centre is the mean energy of the middle 80% of its filled states, over all its element's atoms, and its marks are the means around their 10% and 90% points. Its count includes its share of the bonds, so a formally empty shell has one too.", "Energies are from the valence-band top, and states are counted down to −12 eV, or −17 for Rb 4p and Br 4p. A shell may have gaps between its marks, so its centre is a mean and needn't be a level. Weight in a distant band can pull a mark far out, and the centre too.", "The U lowers the filled states of the shell that it acts on and raises the empty ones, so these figures depend on its size.", "The shares of the highest filled and the lowest empty state are means over any states that are degenerate with them. Those within 0.3 eV can differ, since a flatter band nearby can outweigh that state.", "The rest of the states lies in shells that aren't named, such as most elements' outer s, or in no orbital, as between the atoms. At the lowest empty state it is so large that the named shells are a poor description. Most metals' empty p shells aren't projected on, so their neighbours' counts and shares take in part of that weight.", "These states are calculated without spin–orbit coupling, which would split Br 4p and Rb 4p.", "The remaining notes are on the crystal's structure and ground state.", "In our tests on five chlorides and bromides, the gap in r²SCAN with a U was up to 1.5 eV too narrow.", "r²SCAN+U+rVV10 can choose the wrong magnetic order, or give one to a crystal that really has none."], "caution": "The crystal's structure or ground state is in some doubt; see the notes after the results.", "structure": {"cell": {"a": 14.198, "b": 12.546, "c": 7.924, "beta": 112.14}, "sites": [["Rb", "4e", 0, 0.1657, 0.25], ["Li", "4e", 0, 0.8219, 0.25], ["Mn", "8f", 0.1886, 0.4362, 0.1972], ["Br", "8f", 0.1253, 0.2723, 0.0144], ["Br", "8f", 0.1212, 0.0557, 0.6665], ["Br", "8f", 0.1315, 0.41, 0.4683]], "relaxed_in": "r²SCAN+U+rVV10 (U = 1.7 eV on Mn)", "starting_structure": "a calculated one from the Alexandria database"}, "values": {"filled_shells": {"Rb 4p": {"electrons_per_atom": 6.0, "centre_eV": -9.11, "lower_mark_eV": -9.2, "upper_mark_eV": -9.1}, "Mn 3d": {"electrons_per_atom": 5.2, "centre_eV": -3.0, "lower_mark_eV": -3.7, "upper_mark_eV": -0.8}, "Br 4p": {"electrons_per_atom": 5.7, "centre_eV": -1.51, "lower_mark_eV": -3.3, "upper_mark_eV": -0.4}}, "shares_within_0.3_eV_of_the_valence_band_top_percent": {"Br 4p": 86, "Mn 3d": 12, "the rest": 2}, "shares_within_0.3_eV_of_the_conduction_band_bottom_percent": {"Mn 3d": 72, "Br 4p": 4, "the rest": 24}, "shares_of_the_highest_filled_state_percent": {"Br 4p": 87, "Mn 3d": 12, "the rest": 1}, "shares_of_the_lowest_empty_state_percent": {"Mn 3d": 11, "Br 4p": 5, "the rest": 85}}, "ground_state": {"method": "r²SCAN+U+rVV10", "program": "our DFT code", "energy_above_hull_meV_per_atom": 97, "magnetic_order": "antiferromagnetic"}, "notes_on_the_results": {"notes": ["The highest energy at which Rb 4p holds most of the states is −9.07 eV, and the next band begins 5.25 eV above that.", "The remaining notes are on the crystal's structure and ground state.", "The crystal's relaxation moved far from the starting structure."]}, "run_times": {"this_property": ["Our DFT code, r²SCAN+U+rVV10 single point with density of states (20 atoms, 36 k-points, 288-point k-mesh for the density of states, spin-polarised): 5.2 min on 16 vCPUs (Intel Xeon)."]}}